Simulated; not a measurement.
{"formula": "ThFeAsN", "space_group": "P4/nmm", "property": "relaxed structure and formation energy", "method": {"name": "r²SCAN", "program": "our DFT code", "known_error": "On compounds other than oxides and halides in our tests, it missed measured formation enthalpies by 0.06 eV per atom and volumes by 1.6% on average. Its competing phases and elements may have used any of our builds. Put on one zero, their energies agreed within 0.13 meV per atom in nine of ten, but about one magnetic run in fifty ended in another state."}, "notes": ["A learned potential took the relaxation's first steps, and DFT finished it. No distortion of lower symmetry was looked for, except any that an order of spins or orbitals brings, so the crystal may be unstable against one.", "The values with spin–orbit coupling rest on a further run, with no atom moved and the spins started along c. All the others leave it out. In our tests on ThN and ThTe, the coupling raised the formation energy by 0.01 eV per atom in our DFT code, but by 0.06 and 0.03 in VASP.", "The hull is built from a list of measured and predicted phases of these elements, in the same method. Most of those were relaxed by a learned potential and then loosely by DFT, which in a few left the potential's cell as it was.", "In our tests the cohesive energies of 22 transition metals missed by 0.4 eV per atom on average, and a compound carries its elements' errors in proportion.", "In our tests the cohesive energies of Th to Cm missed by up to 1 eV per atom.", "Our list of phases has no other structure of this formula, so none was compared.", "Thorium has no stable isotope, so this crystal is radioactive.", "Its gap is called direct or indirect in the zone of the magnetic cell, which is twice as large as the crystal's primitive cell and folds its bands.", "In square sheets of Fe in tetrahedra, r²SCAN gives moments that are too large, and often a gap. Real crystals with such sheets are mostly metals, with smaller moments or, as in FeSe and LiFeAs, no magnetic order.", "r²SCAN can choose the wrong magnetic order, or give one to a crystal that really has none."], "caution": "Some of these results are doubtful; see the notes after them.", "values": {"formation_energy_eV_per_atom": -1.252, "energy_above_hull_meV_per_atom": 0, "cohesive_energy_eV_per_atom": 5.82, "band_gap_eV": 0.29, "gap_is_direct": false, "least_direct_gap_eV": 0.52, "density_g_per_cm3": 8.63, "volume_Å3_per_atom": 18.13, "magnetic_order": "antiferromagnetic", "kind_of_order_is_decided_in_this_method": true, "net_moment_μB_per_formula_unit": 0.0, "formation_energy_with_spin_orbit_eV_per_atom": -1.25, "band_gap_with_spin_orbit_eV": 0.28, "dimensions_of_bonding": 3, "is_polar": false, "nearest_neighbours_Å": {"Th–N": 2.34, "Fe–As": 2.45}, "neighbours": {"Th": "4 N at 2.34 Å, 4 As at 3.43 Å and 4 Th at 3.69 Å", "Fe": "4 As at 2.45 Å and 4 Fe at 2.87 Å [FeAs₄ tetrahedron]", "As": "4 Fe at 2.45 Å and 4 Th at 3.43 Å", "N": "4 Th at 2.34 Å"}, "shortest_distances_of_other_pairs_Å": {"Th–Fe": 3.82}, "lowest_mixture_of_other_formulas": [{"formula": "ThAsN", "space_group": "Imm2", "share_of_atoms": 0.75, "formation_energy_eV_per_atom": -1.543, "structure_is_by_analogy": true}, {"formula": "Fe", "share_of_atoms": 0.25}], "energy_above_that_mixture_meV_per_atom": -95}, "structure": {"origin_choice": 2, "cell": {"a": 4.059, "c": 8.803}, "sites": [["Th", "2c", 0.25, 0.25, 0.3683], ["Fe", "2a", 0.75, 0.25, 0], ["As", "2c", 0.25, 0.25, 0.8445], ["N", "2b", 0.75, 0.25, 0.5]], "relaxed_in": "r²SCAN", "before_relaxation": {"source": "a calculated one from the Open Quantum Materials Database", "space_group": "P4/nmm", "origin_choice": 2, "cell": {"a": 4.03, "c": 8.371}, "sites": [["Th", "2c", 0.25, 0.25, 0.3602], ["Fe", "2a", 0.75, 0.25, 0], ["As", "2c", 0.25, 0.25, 0.8587], ["N", "2b", 0.75, 0.25, 0.5]]}}, "notes_on_the_results": {"notes": ["Through its 4 As and 4 N, Th shares faces with 4 Th, edges with 4 Th and 4 Fe, and corners with 4 Th and 8 Fe. Through its 4 As, Fe shares edges with 4 Th and 4 Fe, and corners with 8 Th and 4 Fe (Fe–As–Fe 112°).", "The formation energy is relative to fcc Th, ferromagnetic bcc Fe, black As (not its usual form) and N₂ molecules.", "The relaxed crystal is itself among the listed phases, one from OQMD.", "In its magnetic order, a distortion strains the crystal by up to 0.8%, which is averaged out in the structure that is given."]}, "run_times": {"relaxation_and_ground_state": ["Our DFT code, r²SCAN single point (8 atoms, 64 k-points, spin-polarised): 79 s on 4 vCPUs (AMD EPYC).", "Our DFT code, r²SCAN single point (32 atoms, 96 k-points, spin-polarised, light settings): 37 s on 16 vCPUs (AMD EPYC).", "Our DFT code, r²SCAN relaxation, 3 runs (spin-polarised): from 11 s (8 atoms, 256 k-points, 5 steps) to 15 s (8 atoms, 294 k-points, 9 steps) on 16 vCPUs (AMD EPYC), summing to 37 s.", "Our DFT code, r²SCAN relaxation, 2 runs (8 atoms): 17 s (294 k-points, 5 steps) and 18 s (256 k-points, 8 steps) on 4 vCPUs (AMD EPYC).", "Our DFT code, r²SCAN single point, 8 runs (8 atoms): from 5 s (294 k-points, light settings) to 18 s (400 k-points, spin-polarised, light settings) on 4 vCPUs (AMD EPYC), summing to 95 s.", "Our DFT code, r²SCAN single point, 9 runs (spin-polarised): from 9 s (16 atoms, 147 k-points, light settings) to 47 s (32 atoms, 100 k-points, light settings) on 16 vCPUs (AMD EPYC), summing to 2.7 min.", "Our DFT code, r²SCAN single point with band energies, 2 runs (16 atoms, 147 k-points, spin-polarised): 17 s (bands at 17 k-points) and 31 s (bands at 94 k-points) on 16 vCPUs (AMD EPYC).", "Our DFT code, r²SCAN single point with band energies (16 atoms, 36 k-points, bands at 10 k-points, spin-polarised): 29 s on 4 vCPUs (AMD EPYC).", "Our DFT code, r²SCAN+SOC single point with band energies (16 atoms, 36 k-points, bands at 10 k-points): 1.7 min on 16 vCPUs (AMD EPYC).", "Together these used 2.0 vCPU-hours."]}}